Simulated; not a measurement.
{"subject": "Segregation of S to the coincidence interface of Ir(111) with Ti-terminated TiN(111)", "series": ["Guests at the coincidence interface of Ir(111) with Ti-terminated TiN(111), in which the guest changes", "S at the interfaces of Ir (fcc), in which the other material or the faces that meet changes"], "method": "Plane-wave PAW r²SCAN, at a cutoff of 570 eV, with no spin–orbit coupling, zero-point energy or entropy. The periodic cell has 187 sites and one guest for every 1.02 nm² of the interface, 10.9 Å from its images. Its size is fixed, and its second interface, whose atoms are held, is 13.4 Å away across the Ir. The learned potential PET-MAD proposed forms at the interface from 72 starts. r²SCAN relaxed 11 of those forms, mostly the likeliest to be lowest. The perfect crystal, in a cell of 108 sites, was searched likewise. The starts had the guest both on sites and in holes, and an atom that it replaces goes to the perfect crystal. A guest beside a vacancy wasn't tried, and a large one may lie lower there. Nor was it tried on the sites of the TiN or inside that, where it may lie lower. Relaxations ran to 0.015 eV/Å, looser than the program's default, on 4 k-points with a Gaussian smearing of 0.25 eV. Each energy is a single point on 25 k-points, at a smearing of 0.15 eV, with a search for lower electronic states, extrapolated to no smearing. In those the program solves a few k-points and interpolates to the rest, which isn't its default, and the search's trials take a coarser mesh. The other cells' meshes are about as dense. The other methods are such single points on r²SCAN's lowest structures, scaled to their own volume of Ir: PBEsol (480 eV, lengths × 0.9959) and RPBE (480 eV, lengths × 1.011). Neighbours are an element's atoms up to 1.25 times as far as its nearest. A segregation energy is a form's energy less that of the guest's lowest form in the perfect crystal, so a negative one means that the interface binds it. Whether the guest would dissolve or precipitate isn't tested.", "known_errors": "In our tests on 6 cases at interfaces, twice the area moved the lowest segregation energy by 0.04 eV on average (8% of the mean size, and at most 0.11 eV), and the change in the work of separation by 0.07 eV on average (8% of the mean size, and at most 0.18 eV). Harder searches on other potentials found a form over 0.05 eV lower, in the bulk or at the interface, in none of 20 random cases, and on the faces in 4 of 20. None of those tests had a compound wire or SiO2. ", "lab_check": "Too few measurements could be compared to pass or fail our segregation energies at interfaces. Against the only one, a loosely measured enthalpy at Al's interface with Al₂O₃, r²SCAN bound the guest too weakly, by 57% of the measured size.", "clean_interface": {"method": "r²SCAN", "surface_cells_of_wire_and_partner": [16, 13], "angle_between_their_shortest_lattice_vectors_deg": 13.9, "wire_strain_percent": 0, "partner_principal_strains_percent": [0.8, 0.8], "wire_thickness_A": 13.4, "partner_thickness_A": 9.4, "wire_atoms_in_a_full_layer": 16, "wire_atoms_added_at_the_interface": 0, "wires_outer_layers": [{"atoms": 16, "spacing_from_the_partners_first_layer_A": 2.2}], "pairs_across_the_interface": {"Ir-N": {"shortest_A": 3.36}, "Ir-Ti": {"shortest_A": 2.41, "within_3.61_A": {"pairs_per_nm2": 46.9, "mean_A": 2.88}}}, "work_of_separation_J_m2": 5.85, "work_of_parting_one_layer_within_the_wire_J_m2": 3.65, "found_by": "learned potentials' searches over translations and the number of the wire's atoms, with the lowest forms relaxed in r²SCAN. The orientation and termination were chosen, and the interface was kept sharp."}, "in_the_perfect_crystal": [{"form": "in place of Ir", "r²SCAN": {"site_without_the_guest": {"neighbours": "12 Ir at a mean 2.72 Å", "Voronoi_volume_A3": 14.2}, "guest_off_that_site_A": 0.62, "guest_to_neighbours_A": {"Ir": [2.34, 2.34, 2.34, 2.35, 2.83, 2.83, 2.83, 2.83]}, "guest_Voronoi_volume_A3": 14.2, "largest_move_of_the_host_A": 0.05, "guest_Bader_charge_e": -0.19, "guest_Hirshfeld_moment_muB": 0.0}, "PBEsol": {"guest_Hirshfeld_moment_muB": 0.0}, "RPBE": {"guest_Hirshfeld_moment_muB": 0.0}}], "at_the_interface": [{"form": "in place of Ir, 0.6 Å from the plane", "such_places_per_nm2": 2.93, "r²SCAN": {"site_without_the_guest": {"neighbours": "1 Ti at a mean 2.43 Å and 9 Ir at a mean 2.73 Å", "Voronoi_volume_A3": 14.6}, "guest_off_that_site_A": 0.81, "guest_to_neighbours_A": {"Ir": [2.23, 2.27], "Ti": [2.29, 2.43]}, "guest_Voronoi_volume_A3": 14.6, "largest_move_of_the_host_A": 0.11, "guest_Bader_charge_e": -0.75, "guest_Hirshfeld_moment_muB": 0.0, "segregation_energy_eV": -1.01}, "PBEsol": {"guest_Hirshfeld_moment_muB": 0.0}, "RPBE": {"guest_Hirshfeld_moment_muB": 0.0}}, {"form": "in place of Ir, 1.2 Å from the plane", "such_places_per_nm2": 2.93, "r²SCAN": {"site_without_the_guest": {"neighbours": "1 Ti at a mean 2.41 Å and 9 Ir at a mean 2.70 Å", "Voronoi_volume_A3": 14.5}, "guest_off_that_site_A": 0.61, "guest_to_neighbours_A": {"Ir": [2.25, 2.38, 2.4, 2.46], "Ti": [2.38]}, "guest_Voronoi_volume_A3": 14.1, "largest_move_of_the_host_A": 0.22, "guest_Bader_charge_e": -0.52, "guest_Hirshfeld_moment_muB": 0.0, "segregation_energy_eV": -0.98}}, {"form": "in place of Ir, 0.6 Å from the plane", "such_places_per_nm2": 2.93, "r²SCAN": {"site_without_the_guest": {"neighbours": "2 Ti at a mean 2.67 Å, 9 Ir at a mean 2.74 Å and 2 N at a mean 3.75 Å", "Voronoi_volume_A3": 14.7}, "guest_off_that_site_A": 1.04, "guest_to_neighbours_A": {"Ir": [2.22, 2.26], "Ti": [2.32, 2.49, 2.58]}, "guest_Voronoi_volume_A3": 14.8, "largest_move_of_the_host_A": 0.2, "guest_Bader_charge_e": -0.78, "guest_Hirshfeld_moment_muB": 0.0, "segregation_energy_eV": -0.83}}, {"form": "in place of Ir, 0.6 Å from the plane", "such_places_per_nm2": 2.93, "r²SCAN": {"site_without_the_guest": {"neighbours": "3 Ti at a mean 2.77 Å, 9 Ir at a mean 2.74 Å and 3 N at a mean 3.76 Å", "Voronoi_volume_A3": 14.6}, "guest_off_that_site_A": 0.72, "guest_to_neighbours_A": {"Ir": [2.29, 2.35, 2.53], "Ti": [2.45, 2.45, 2.5]}, "guest_Voronoi_volume_A3": 14.5, "largest_move_of_the_host_A": 0.16, "guest_Bader_charge_e": -0.8, "guest_Hirshfeld_moment_muB": 0.0, "segregation_energy_eV": -0.8}}, {"form": "in place of Ir, 0.7 Å from the plane (the roomiest site)", "such_places_per_nm2": 2.93, "r²SCAN": {"site_without_the_guest": {"neighbours": "2 Ti at a mean 2.67 Å, 9 Ir at a mean 2.74 Å and 3 N at a mean 3.92 Å", "Voronoi_volume_A3": 14.8}, "guest_off_that_site_A": 0.78, "guest_to_neighbours_A": {"Ir": [2.29, 2.3, 2.71, 2.85], "Ti": [2.35, 2.53, 2.73], "N": [3.03]}, "guest_Voronoi_volume_A3": 14.7, "largest_move_of_the_host_A": 0.15, "guest_Bader_charge_e": -0.72, "guest_Hirshfeld_moment_muB": 0.0, "segregation_energy_eV": -0.72}}, {"form": "in place of Ir, 0.7 Å from the plane", "such_places_per_nm2": 0.98, "r²SCAN": {"site_without_the_guest": {"neighbours": "9 Ir at a mean 2.75 Å, 3 Ti at a mean 2.74 Å and 1 N at a mean 3.36 Å", "Voronoi_volume_A3": 14.7}, "guest_off_that_site_A": 0.63, "guest_to_neighbours_A": {"Ir": [2.33, 2.43, 2.47], "Ti": [2.37, 2.51, 2.78], "N": [3.05]}, "guest_Voronoi_volume_A3": 14.7, "largest_move_of_the_host_A": 0.18, "guest_Bader_charge_e": -0.74, "guest_Hirshfeld_moment_muB": 0.0, "segregation_energy_eV": -0.33}}, {"form": "in place of Ir, 3.4 Å from the plane (the tightest site)", "such_places_per_nm2": 0.98, "r²SCAN": {"site_without_the_guest": {"neighbours": "12 Ir at a mean 2.71 Å", "Voronoi_volume_A3": 14.0}, "guest_off_that_site_A": 0.59, "guest_to_neighbours_A": {"Ir": [2.32, 2.33, 2.37, 2.4, 2.81, 2.83, 2.86, 2.88]}, "guest_Voronoi_volume_A3": 14.1, "largest_move_of_the_host_A": 0.12, "guest_Bader_charge_e": -0.25, "guest_Hirshfeld_moment_muB": 0.0, "segregation_energy_eV": -0.31}}], "lowest_form": {"segregation_energy_eV": {"r²SCAN": -1.01, "PBEsol": -1.01, "RPBE": -0.93}, "agreement": "The methods agree on the sign. In r²SCAN, PBEsol and RPBE the interface binds the guest. They span 0.08 eV, or 8% of the largest."}, "cohesion": {"method": "The cell is parted between its two materials by 13 Å of vacuum, with a dipole correction, and relaxed. The change in the work of separation is the guest's energy on the faces less that in its lowest form at the interface (Rice and Wang's measure), so a positive one strengthens it and a negative one embrittles it. This is ideal brittle parting, with no plasticity, and it matters only as far as the guest gathers there. r²SCAN relaxed 5 of the potential's forms on the faces. The two materials stay joined at the cell's second interface.", "lab_check": "This sort missed its lab check, of the sign of a guest's effect on adhesion. With the guest in the lowest form that counted on either face, r²SCAN (in some cases r²SCAN+rVV10) had the right sign in 12 of 13 cases where it lowers a measured adhesion, and in 6 of 11 where it raises one (3 of 11 before we found values on oxides' faces unsound, and stopped counting them). With the guest kept on the wire's face those were 9 of 13 and 9 of 11. Most of the measurements are loose, and a bare face can be far more reactive than a real one.", "doubts": ["Some of these results are doubtful; see the notes after them."], "with_the_guest_on_the_face_of_the_wire": {"form": "added, 1.7 Å beyond the outermost plane of the face of Ir", "r²SCAN": {"guest_to_neighbours_A": {"Ir": [2.29, 2.29, 2.29]}, "largest_move_of_the_host_A": 0.1, "guest_Bader_charge_e": -0.25, "guest_Hirshfeld_moment_muB": 0.0, "change_in_work_function_eV": -0.11, "segregation_energy_eV": -5.03}, "PBEsol": {"guest_Hirshfeld_moment_muB": 0.0}, "RPBE": {"guest_Hirshfeld_moment_muB": 0.0}, "change_in_work_of_separation_eV_per_guest": {"r²SCAN": -4.01, "PBEsol": -3.81, "RPBE": -3.75}, "at_this_coverage": {"r²SCAN": {"J_m2": -0.63, "percent_of_the_clean_work": -10.7}}, "agreement": "The methods agree on the sign. In r²SCAN, PBEsol and RPBE it lowers the work of this parting, which isn't the easiest. They span 0.26 eV, or 6% of the largest."}, "with_the_guest_on_the_face_of_the_other_material": {"form": "added, 1.7 Å beyond the outermost plane of the face of TiN", "r²SCAN": {"guest_to_neighbours_A": {"Ti": [2.43, 2.43, 2.43], "N": [3.32, 3.32, 3.32]}, "largest_move_of_the_host_A": 0.03, "guest_Bader_charge_e": -1.22, "guest_Hirshfeld_moment_muB": 0.1, "change_in_work_function_eV": 0.11, "segregation_energy_eV": -6.3}, "PBEsol": {"guest_Hirshfeld_moment_muB": 0.05}, "RPBE": {"guest_Hirshfeld_moment_muB": 0.07}, "change_in_work_of_separation_eV_per_guest": {"r²SCAN": -5.29, "PBEsol": -4.89, "RPBE": -5.01}, "at_this_coverage": {"r²SCAN": {"J_m2": -0.83, "percent_of_the_clean_work": -14.1}}, "agreement": "The methods agree on the sign. In r²SCAN, PBEsol and RPBE it lowers the work of separation of the interface. They span 0.40 eV, or 8% of the largest."}, "notes_on_the_results": {"doubts": ["In r²SCAN, PBEsol and RPBE, on the faces, the cell without the guest is magnetic, and the guest can change its moments.", "The clean Ir parts more easily within itself, so this isn't where the joint would break, and its own atoms may also gain by staying on the other face."]}}, "structure": {"about": "The lowest form at the interface, relaxed in r²SCAN, in Å, from the guest outwards. The interface is normal to z.", "cell": [[10.875, 0.0, 0.0], [-5.437, 9.418, 0.0], [5.437, -3.139, 22.777]], "atoms": "S 0.00 0.00 0.00; Ir 0.59 -2.10 -0.48; Ir 2.16 0.49 -0.45; Ti -0.94 1.27 1.66; Ti 1.32 -0.96 1.80; Ti -1.58 -1.65 1.75; Ir 0.71 2.79 -0.45; Ir -2.15 -2.05 -0.57; Ir -0.67 -1.19 -2.76; Ir 0.72 1.18 -2.76; N 0.82 0.74 2.89; Ir -3.25 0.39 -0.61; Ti 2.08 1.94 1.75; Ir -1.94 2.78 -0.50; N -2.12 0.01 2.84; Ir -1.97 1.20 -2.78; Ir 2.05 -1.17 -2.73; N 0.03 -2.17 2.91; Ir 3.41 -1.89 -0.45; Ti -0.41 -0.46 4.09; Ti 0.47 -3.85 1.73; Ti -3.88 0.50 1.72; N -1.27 2.92 2.90; Ti 0.01 4.05 1.71; N 2.94 -1.49 2.93; Ir 3.41 2.78 -0.42; Ir -0.71 -4.36 -0.46; Ti 4.15 -0.30 1.72; Ir -3.36 -1.15 -2.78; Ir -0.65 3.55 -2.73; Ir 0.71 -3.54 -2.74; Ir 3.45 1.21 -2.72; Ti 0.42 2.42 4.09; Ir 2.08 -4.30 -0.40; Ti 2.51 0.23 4.12; Ti -2.99 3.40 1.72; Ir 2.05 3.54 -2.74; Ir 4.88 0.49 -0.46; N 1.70 3.63 2.88; N 3.75 1.41 2.88; Ir -2.02 -3.56 -2.77; Ti 3.36 -3.20 1.73; N -2.87 -2.89 2.86; Ir 0.71 -0.39 -4.96; Ti -2.51 1.69 4.05; Ti 1.68 -2.67 4.10; Ir -1.99 -0.39 -4.97; Ir -0.62 1.97 -4.96; Ti -3.34 -1.21 4.04; Ir -4.64 2.75 -0.47; Ti -1.23 -3.38 4.09; Ti -2.44 -4.61 1.74; N -0.84 1.22 5.31; N -4.21 2.17 2.89; N 1.24 -0.96 5.34; Ir -4.68 1.22 -2.77; Ir -3.34 3.56 -2.75; Ir 3.41 -3.50 -2.74; Ir 4.76 -1.13 -2.76; N 2.10 -4.35 2.94; Ir -0.64 -2.76 -4.95; Ir 2.09 1.97 -4.96; N -1.67 -1.68 5.31; N -0.79 -5.08 2.91; Ir 2.07 -2.74 -4.95; Ir 3.42 -0.37 -4.95; N 2.09 1.94 5.32; Ti 3.36 3.13 4.10; Ir -3.35 1.98 -4.97; Ir 4.76 -4.23 -0.46; Ir 6.12 -1.85 -0.58; Ti 4.60 -1.95 4.08; N -3.76 0.48 5.30; N 5.85 -0.79 2.85; Ir -3.37 -2.75 -4.96; N 0.42 -3.87 5.35; Ir 0.72 4.33 -4.96; Ti 0.82 0.74 6.55; Ti -5.90 2.66 1.72; N 4.18 -0.25 5.32; N 5.03 -3.65 2.90; Ti 5.43 0.96 4.09; Ir -4.72 -0.37 -4.96; Ir -2.00 4.33 -4.95; Ti -2.10 0.01 6.56; Ti -0.01 -2.17 6.58; N -2.92 3.38 5.34; Ti 6.31 -2.55 1.72; N 3.35 -3.14 5.35; Ir -0.62 0.38 -7.17; Ti -4.59 3.85 4.10; Ti -1.24 2.91 6.56; Ti 2.91 -1.44 6.57; Ti 3.77 -4.82 4.09; Ir 4.78 -2.73 -4.95; Ir 0.73 -1.97 -7.17; Ir 2.09 0.39 -7.18; Ir -6.06 3.54 -2.73; Ir 6.11 -3.49 -2.76; Ti 1.69 3.63 6.55; Ti 3.76 1.44 6.55; Ir -2.00 -1.97 -7.16; Ir 0.72 2.74 -7.18; N -0.46 -0.47 7.74; Ir -3.35 0.40 -7.16; Ir -1.99 2.75 -7.18; Ti -4.17 2.17 6.57; Ir -6.07 1.97 -4.96; Ir -4.72 4.31 -4.96; N 2.47 0.25 7.77; N 0.43 2.46 7.77; Ti 2.09 -4.34 6.61; Ir 3.44 -1.96 -7.17; N -2.49 1.69 7.75; N -5.85 2.64 5.33; Ti -0.83 -5.09 6.56; N 1.62 -2.66 7.81; N -3.35 -1.20 7.72; N -1.28 -3.38 7.75; N 6.28 -2.41 5.31; Ir 7.42 -4.32 -0.46; Ir -4.73 -1.96 -7.16; Ti 5.85 -0.73 6.56; Ir -0.65 5.10 -7.17; Ti 6.71 -4.12 4.09; Ir -4.71 2.76 -7.18; Ti 5.02 -3.60 6.57; N 3.37 3.13 7.77; Ti -0.79 1.21 8.93; Ti 1.18 -0.95 8.92; N 4.60 -1.89 7.75; Ti -1.72 -1.71 8.93; N 5.45 -5.30 5.33; Ti 2.09 1.94 8.91; Ir -6.08 0.41 -7.17; Ir -3.36 5.10 -7.18; Ir -0.61 -1.22 -9.36; Ir 0.75 1.16 -9.39; N 5.45 0.94 7.74; N 0.88 -5.58 7.81; Ir -1.95 1.15 -9.37; Ti -3.72 0.46 8.93; Ir 2.09 -1.17 -9.40; Ti 0.31 -3.94 8.92; Ti 4.16 -0.18 8.93; N 3.78 -4.76 7.81; Ir -7.44 4.31 -4.96; Ti -2.80 3.35 8.92; Ti 3.32 -2.99 8.92; Ir -3.35 -1.19 -9.33; Ir -0.63 3.51 -9.40; Ir -4.69 1.21 -9.37; Ti 5.05 2.60 8.92; Ir -3.33 3.52 -9.40; Ir -7.44 2.75 -7.17; Ir -6.08 5.10 -7.17; Ti 7.96 -2.89 6.56; N 8.38 -4.59 5.32; N 6.71 -4.06 7.74; Ir 0.76 1.14 11.06; Ti 6.27 -2.35 8.93; Ir -0.58 -1.15 11.11; Ir -6.08 -1.14 -9.37; Ir -2.01 5.90 -9.40; Ir -2.06 1.17 11.11; Ir 2.18 -1.20 11.12; Ir 3.45 1.19 11.06; Ti 5.48 -5.24 8.92; Ir -6.09 3.52 -9.40; Ir 0.79 -3.50 11.25; Ir -7.43 1.19 -9.39; Ir -4.72 5.86 -9.40; Ir 4.83 -1.27 11.11; Ir 3.46 -3.63 11.25; Ir -8.81 5.09 -7.17; Ir 6.11 1.18 11.11; Ir 2.02 -5.88 11.25; Ti 8.33 -4.62 8.93; Ir 6.18 -3.61 11.11; Ir -7.47 5.85 -9.37; Ir -8.81 3.51 -9.39; Ir 7.53 -1.20 11.07; Ir 4.76 -5.98 11.12; Ir 7.50 -5.92 11.06; Ir 8.94 -3.49 11.11; Ir -10.19 5.88 -9.36; Ir 10.20 -5.82 11.12"}, "run_times": ["relaxations with the learned potential PET-MAD, which propose the guest's sites, 3 runs (108 to 187 atoms): 92 to 557 s each on 16 vCPUs (AMD EPYC).", "r²SCAN relaxation, 4 runs (108 to 109 atoms): 135 to 284 s each on 8 vCPUs (AMD EPYC).", "r²SCAN single point, with a search for lower electronic states, in the DFT code (108 atoms): 302 s on 16 vCPUs (AMD EPYC).", "r²SCAN single point, with a search for lower electronic states, in the DFT code, 4 runs (108 to 188 atoms): 52 to 178 s each on one H100.", "PBEsol stresses of the perfect crystal, for its lattice, in the DFT code (1 atoms): 5 s on 16 vCPUs (AMD EPYC).", "PBEsol single point, with a search for lower electronic states, in the DFT code (108 atoms): 154 s on 16 vCPUs (AMD EPYC).", "PBEsol single point, with a search for lower electronic states, in the DFT code, 6 runs (108 to 188 atoms): 21 to 77 s each on one H200.", "RPBE stresses of the perfect crystal, for its lattice, in the DFT code (1 atoms): 5 s on 16 vCPUs (AMD EPYC).", "RPBE single point, with a search for lower electronic states, in the DFT code (108 atoms): 244 s on 16 vCPUs (Intel Xeon).", "RPBE single point, with a search for lower electronic states, in the DFT code, 6 runs (108 to 188 atoms): 22 to 76 s each on one H200.", "r²SCAN relaxation, 8 runs (187 to 188 atoms): 16 to 75 s each on one H200.", "r²SCAN relaxation, 9 runs (187 to 188 atoms): 340 to 1,129 s each on 16 vCPUs (AMD EPYC, Intel Xeon).", "r²SCAN single point, with a search for lower electronic states, in the DFT code, 10 runs (187 to 188 atoms): 84 to 181 s each on one H200.", "r²SCAN relaxation, 3 runs (187 to 188 atoms): 1,364 to 7,497 s each on 32 vCPUs (AMD EPYC, Intel Xeon).", "PBEsol single point, with a search for lower electronic states, in the DFT code (188 atoms): 59 s on one H100.", "RPBE single point, with a search for lower electronic states, in the DFT code (188 atoms): 62 s on one H100."]}